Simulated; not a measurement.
{"formula": "La2Co12As7", "space_group": "P-6", "property": "magnetic ground state among collinear orders", "method": {"name": "r²SCAN", "program": "dft", "known_error": "On metals of V to Ni other than oxides and halides in our tests, it told rightly whether a magnet has a net moment or is an antiferromagnet in 82 of 96, made strong magnets' net moments 14% too large on average, and gave moments to 13 of 22 that have no magnetic order. Its competing phases and elements may have used any of our builds. Put on one zero, their energies agreed within 0.13 meV per atom in nine of ten, but about one magnetic run in fifty ended in another state."}, "notes": ["The moments are spins alone, and a site's is that within a sphere whose radius is about 0.4 of its atom's shortest bond.", "A label such as La1 counts that element's sites, in the structure's order.", "The polarisation is averaged over about 0.1 eV.", "Moments that are too large can reverse the polarisation's sign, as they do in iron.", "r²SCAN puts the magnetic metals Cr, Fe and Co too low in energy beside many of their compounds, so one that has been made can seem unstable, most of all where that element is among its competing phases.", "In our tests r²SCAN made most magnetic metals' net moments too large, a few by over half. A weak moment can be several times too large, and even a large one may not be real."], "caution": "Some of these results are doubtful; see the notes after them.", "structure": {"cell": {"a": 9.328, "c": 3.908}, "sites": [["La", "1a", 0, 0, 0], ["La", "1d", "1/3", "2/3", 0.5], ["Co", "3j", 0.0871, 0.3902, 0], ["Co", "3j", 0.3914, 0.205, 0], ["Co", "3k", 0.0446, 0.7585, 0.5], ["Co", "3k", 0.5631, 0.1343, 0.5], ["As", "1e", "2/3", "1/3", 0], ["As", "3j", 0.0721, 0.6371, 0], ["As", "3k", 0.2687, 0.0398, 0.5]], "relaxed_in": "r²SCAN", "starting_structure": "a calculated one from the Alexandria database"}, "values": {"magnetic_order": "ferromagnetic", "kind_of_order_is_decided_in_this_method": true, "net_moment_μB_per_formula_unit": 11.12, "magnetisation_T": 0.44, "site_moments_μB": {"La1": -0.08, "La2": -0.08, "Co1": 1.2, "Co2": 0.84, "Co3": 0.67, "Co4": 1.47, "As1": -0.03}, "spin_polarisation_at_fermi_level_percent": 10, "list_of_orders": [{"order": "parallel spins", "energy_meV_per_magnetic_atom": 0}, {"order": "spins opposed in none of the Co1–Co2 pairs at 2.42 Å, 2/3 of the Co3–Co4 pairs at 2.67 Å, 2/3 of the Co2–Co3 pairs at 2.72 Å, none of the Co2–Co4 pairs at 2.77 Å and none of the Co1–Co3 pairs at 2.87 Å", "energy_meV_per_magnetic_atom": 10.3}, {"order": "spins opposed in none of the Co1–Co2 pairs at 2.42 Å, 2/3 of the Co3–Co4 pairs at 2.67 Å, 2/3 of the Co2–Co3 pairs at 2.72 Å, 2/3 of the Co2–Co4 pairs at 2.77 Å and none of the Co1–Co3 pairs at 2.87 Å", "energy_meV_per_magnetic_atom": 24}, {"order": "spins opposed in all of the Co1–Co2 pairs at 2.42 Å and none of the Co2–Co4 pairs at 2.77 Å (0.3 to 1.5 μB on only 3/4 of the Co)", "energy_meV_per_magnetic_atom": 76}]}, "ground_state": {"method": "r²SCAN", "program": "dft", "energy_above_hull_meV_per_atom": 97}, "notes_on_the_results": {"notes": ["By their coarse meshes of k-points, the list's energies can be several meV off.", "This is the lowest state found from 16 collinear starts. The list's distances and energies, per Co, are from rougher runs with fewer k-points, on the structure relaxed from parallel spins. With the two compared states relaxed and with the full k-points, the best other state (spins opposed in none of the Co1–Co2 pairs at 2.42 Å, none of Co3–Co4 at 2.67 Å, none of Co2–Co3 at 2.72 Å, none of Co2–Co4 at 2.77 Å and 2/3 of Co1–Co3 at 2.87 Å) lies 7.1 meV per Co higher. The list leaves out further states, from +47 up."]}}